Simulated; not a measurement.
{"formula": "MgZn7Se8", "space_group": "F-43m", "property": "Pockels effect", "method": {"name": "r²SCAN perturbation theory for χ⁽²⁾, the Raman tensors, the Born charges and the vibrations at Γ, in a clamped cell at 0 K and at low optical frequency", "program": "The DFT code, with our own scripts for combining those by Veithen, Gonze and Ghosez's formula", "known_error": "In our tests on ten bulk crystals with gaps over 1.5 eV in r²SCAN, a main entry was typically 16% from the measured one and 0.6 to 1.3 times it, but three or four times off against films of AlN and GaN, and other entries were rougher."}, "notes": ["r is in Voigt's notation, with x, y and z along a, b and c. Symmetry gives the entries that aren't listed, and all change sign in the inverted crystal.", "Each largest value is over all polarisations of the light and directions of the field. The field's sense, which isn't given, is the one that makes r positive, and its parts' signs follow that.", "A field E changes the refractive index n by −n³rE/2.", "A direction in square brackets is a lattice vector's.", "The remaining notes are on the crystal's structure and ground state.", "The gap in r²SCAN is typically 20 to 30% too narrow, by our tests."], "structure": {"cell": {"a": 11.402}, "sites": [["Mg", "4a", 0, 0, 0], ["Zn", "4b", 0.5, 0.5, 0.5], ["Zn", "24g", 0, 0.25, 0.25], ["Se", "16e", 0.128, 0.128, 0.128], ["Se", "16e", 0.6251, 0.6251, 0.6251]], "relaxed_in": "r²SCAN", "starting_structure": "an ordered model of a disordered alloy, made by putting other elements into a structure from the Materials Project or the Crystallography Open Database and relaxing it with the learned potential PET-OMat"}, "values": {"largest_r_pm_per_V": 2.64, "largest_n3r_pm_per_V": 39.8, "largest_n3r_over_the_permittivity_along_the_field_pm_per_V": 4.35, "of_the_largest_r": {"light_polarised": "along [111]", "field": "along [111]", "electrons_part_pm_per_V": 2.45, "ions_part_pm_per_V": 0.19, "clamped_permittivity_along_the_field": 9.14, "vibrations_that_give_most": [{"frequency_cm-1": 198, "part_pm_per_V": 0.16, "kinetic_energy": "51% on Zn and 49% on Se"}]}, "r_pm_per_V": {"r41": -2.28}, "electrons_parts_pm_per_V": {"r41": -2.12}, "ions_parts_pm_per_V": {"r41": -0.16}, "refractive_index": 2.471}, "ground_state": {"method": "r²SCAN", "program": "dft", "energy_above_hull_meV_per_atom": 9, "magnetic_order": "none"}, "notes_on_the_results": {"notes": ["The electrons' response keeps r²SCAN's own gap, which is about 2.0 eV on its k-mesh, though a mesh can miss the band edges. The cell is clamped, as above its acoustic resonances, so the part that a piezoelectric strain adds is left out.", "The product n³r is largest for about the same light and field as r.", "The ratio of n³r to the clamped permittivity along the field is largest for about the same light and field as r."]}, "run_times": {"this_property": ["r²SCAN DFPT Raman tensors and χ⁽²⁾ with their ground state (16 atoms, 3×3×3 k-mesh, 5×5×5 k-mesh for the density and further k-points of its own for the field's response): 10 min on 16 vCPUs (AMD EPYC).", "r²SCAN DFPT Γ-point phonons, permittivity and Born charges with their ground state (16 atoms, 4×4×4 k-mesh, further k-points of its own for the field's response): 81 s on 16 vCPUs (AMD EPYC).", "Together these used 3.1 vCPU-hours."]}}